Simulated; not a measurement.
{"formula": "CaMn2O4", "space_group": "Pbcm", "property": "altermagnetism and spin splitting", "method": {"name": "r²SCAN+U (U = 1.7 eV on Mn)", "program": "dft", "known_error": "Its classing of a given order agreed with a second analysis for all 137 antiferromagnets in our tests, so it is as sure as the calculated order and structure."}, "notes": ["The remaining notes are on the crystal's structure and ground state.", "In our tests on oxides, the gap in r²SCAN with a U missed measured ones by 0.5 eV on average, and was about as often too wide as too narrow.", "r²SCAN+U can choose the wrong magnetic order, or give one to a crystal that really has none."], "values": {"is_altermagnet": false, "largest_spin_moment_within_a_sphere_μB": 3.3, "best_other_order_less_best_altermagnet_meV_per_magnetic_atom": -26}, "measured": ["Measured: ordered moment 3.6 μB (orthorhombic, for Mn, 4.2 K)."], "structure": {"cell": {"a": 3.162, "b": 9.994, "c": 9.696}, "sites": [["Ca", "4d", 0.1815, 0.1478, 0.25], ["Mn", "8e", 0.2984, 0.6126, 0.5684], ["O", "4c", 0.093, 0.25, 0], ["O", "4d", 0.3099, 0.8152, 0.25], ["O", "8e", 0.3015, 0.5275, 0.1079]], "relaxed_in": "r²SCAN+U (U = 1.7 eV on Mn)", "starting_structure": "a measured one from the Crystallography Open Database"}, "ground_state": {"method": "r²SCAN+U", "program": "dft", "energy_above_hull_meV_per_atom": 0, "magnetic_order": "antiferromagnetic"}, "notes_on_the_results": {"notes": ["In the calculated order, spins are opposed in all of the Mn–Mn pairs at 2.91 Å and in all at 3.05 Å. The real crystal's pattern can be another.", "It isn't an altermagnet, since a translation takes one spin's atoms to the other's, which makes the two spins' bands the same at every k-point. Of the orders that were searched, the best altermagnet lies 26 meV per Mn higher. That compares the best order of each sort on the structure and k-points of the search's rougher runs, and so leaves out what each gains by relaxing."]}}